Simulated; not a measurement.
{"formula": "Ni8In", "space_group": "I4/mmm", "property": "magnetic ground state among collinear orders", "method": {"name": "r²SCAN", "program": "dft", "known_error": "On metals of V to Ni other than oxides and halides in our tests, it told rightly whether a magnet has a net moment or is an antiferromagnet in 82 of 96, made strong magnets' net moments 14% too large on average, and gave moments to 13 of 22 that have no magnetic order. Its competing phases and elements may have used any of our builds. Put on one zero, their energies agreed within 0.13 meV per atom in nine of ten, but about one magnetic run in fifty ended in another state."}, "notes": ["The moments are spins alone, and a site's is that within a sphere whose radius is about 0.4 of its atom's shortest bond.", "A label such as Ni1 counts that element's sites, in the structure's order.", "Moments that are too large can reverse the polarisation's sign, as they do in iron.", "In our tests r²SCAN made most magnetic metals' net moments too large, a few by over half. A weak moment can be several times too large, and even a large one may not be real."], "caution": "Some of these results are doubtful; see the notes after them.", "structure": {"cell": {"a": 7.595, "c": 3.577}, "sites": [["Ni", "8h", 0.3248, 0.3248, 0], ["Ni", "8i", 0.3414, 0, 0], ["In", "2a", 0, 0, 0]], "relaxed_in": "r²SCAN", "starting_structure": "a calculated one from the Open Quantum Materials Database"}, "values": {"magnetic_order": "ferromagnetic", "kind_of_order_is_decided_in_this_method": true, "net_moment_μB_per_formula_unit": 4.4, "magnetisation_T": 0.5, "site_moments_μB": {"Ni1": 0.56, "Ni2": 0.68}, "spin_polarisation_at_fermi_level_percent": -65, "list_of_orders": [{"order": "parallel spins", "energy_meV_per_magnetic_atom": 0}, {"order": "spins opposed in none of the Ni2–Ni2 pairs at 2.41 Å and all at 3.67 Å (0.7 μB on only half of the Ni)", "energy_meV_per_magnetic_atom": 33}, {"order": "spins opposed in half of the Ni1–Ni1 pairs at 2.40 Å, all of the Ni2–Ni2 pairs at 2.41 Å, none of the Ni1–Ni1 pairs at 2.67 Å and none of the Ni2–Ni2 pairs at 3.67 Å (0.3 to 0.7 μB on Ni)", "energy_meV_per_magnetic_atom": 38}, {"order": "spins opposed in all of the Ni1–Ni1 pairs at 2.40 Å, none of the Ni2–Ni2 pairs at 2.41 Å, none of the Ni1–Ni1 pairs at 2.67 Å and none of the Ni2–Ni2 pairs at 3.67 Å (0.4 μB on Ni)", "energy_meV_per_magnetic_atom": 45}]}, "ground_state": {"method": "r²SCAN", "program": "dft", "energy_above_hull_meV_per_atom": 69}, "notes_on_the_results": {"notes": ["By their coarse meshes of k-points, the list's energies can be several meV off.", "The polarisation is averaged over about 0.1 eV, and is negative since it favours the minority spin.", "This is the lowest state found from 11 collinear starts. The list's distances and energies, per Ni, are from rougher runs with fewer k-points, on the structure relaxed from parallel spins. With the two compared states relaxed and with the full k-points, the best other state lies 31 meV per Ni higher. The list leaves out further states, from +46 up."]}}